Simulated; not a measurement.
{"formula": "ErPtIn", "space_group": "P-62m", "property": "surface energy and work function", "of": {"face": "(0 0 0 1)", "terminations": ["Er3Pt, with Pt2In3 at 1.90 Å beneath it as cut", "Pt2In3, with Er3Pt at 1.90 Å beneath it as cut"]}, "method": {"name": "r²SCAN on a slab", "program": "our DFT code", "known_error": "In our r²SCAN tests, work functions were 0.2 eV too low on average and up to 0.7 (37 faces of 16 crystals), and five elements' mean surface energies within 21% of measurement; compounds' are untested."}, "notes": ["The surface stress is rough: in our test on one face of a metal, it went from 0.8 to 1.9 N/m with the mesh and the thickness.", "The cut breaks 18.0 Er–In (3.16 to 3.31 Å), 12.0 Er–Pt (2.99 Å) and 6.0 Pt–In (2.75 Å) bonds per nm², for the two new faces together.", "The slab's two sides differ, so its energy and stress are their means, and any pair of numbers is in the order of the terminations.", "The slab is bare and stoichiometric. A learned potential (PET-OMat) chose its cut and starting positions, from which r²SCAN relaxed it, with its middle held. A reconstruction may have been missed, and no other thickness was tried.", "The values leave out spin–orbit coupling.", "The remaining notes are on the crystal's structure and ground state.", "Er is calculated as trivalent, with its 4f electrons held in the core, so their moment and levels are left out. Its PAW file is pslibrary's, regenerated with an added f projector that was set by agreement with VASP.", "The ground state's values with spin–orbit coupling are our DFT code's without it, plus the changes that VASP finds in r²SCAN, since our DFT code can't add it with our PAW files that hold 4f electrons in the core."], "caution": "The crystal's structure or ground state is in some doubt; see the notes after the results.", "structure": {"cell": {"a": 7.597, "c": 3.804}, "sites": [["Er", "3f", 0.4054, 0, 0], ["Pt", "1a", 0, 0, 0], ["Pt", "2d", "1/3", "2/3", 0.5], ["In", "3g", 0.7382, 0, 0.5]], "relaxed_in": "r²SCAN", "starting_structure": "a measured one from the Crystallography Open Database", "slab": {"atoms": 27, "thickness_A": 11.4, "surface_cell": {"a": 7.6, "b": 7.6, "gamma": 120.0}}}, "values": {"mean_surface_energy_J_per_m2": 1.41, "work_function_eV": [3.15, 4.1], "mean_tensile_surface_stress_averaged_over_directions_N_per_m": 1.1, "outer_atoms_move_out_from_slab_middle_A": [{"Er": -0.13, "Pt": -0.02}, {"Pt": -0.27, "In": 0.07}]}, "ground_state": {"method": "r²SCAN", "program": "our DFT code", "energy_above_hull_meV_per_atom": 0, "magnetic_order_without_4f_moments": "none"}, "notes_on_the_results": {"notes": ["The remaining notes are on the crystal's structure and ground state.", "Learned potentials relaxed some other structures of this formula and put them higher, and DFT didn't calculate them, so one may still be lower."]}, "run_times": {"this_property": ["The learned potential PET-OMat, first guess at the structure, which DFT may not use (9 atoms): 13 s on 4 vCPUs (Intel Xeon).", "The learned potential PET-OMat, screening and relaxations of candidate slabs, 3 runs (at most 112 atoms): from 22 s (1 face) to 3.8 min (10 faces) on 16 vCPUs, summing to 4.8 min.", "Our DFT code, r²SCAN relaxation in a fixed cell, 4 runs (cell with vacuum): from 27 s (27 atoms, 25 k-points, 4 steps) to 5.3 min (72 atoms, 15 k-points, 5 steps) on 16 vCPUs (AMD EPYC), summing to 7.4 min.", "Our DFT code, r²SCAN single point, 5 runs: from 32 s (18 atoms, 120 k-points, cell with vacuum) to 6.2 min (72 atoms, 28 k-points, cell with vacuum) on 16 vCPUs (AMD EPYC), summing to 11 min.", "Our DFT code, r²SCAN single point, 3 runs (9 atoms): from 31 s (1,152 k-points) to 1.9 min (1,225 k-points) on 4 vCPUs (AMD EPYC), summing to 4.2 min.", "Together these used 6.5 vCPU-hours.", "These runs were for 4 cuts of its faces together."]}}